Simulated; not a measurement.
{"reaction": "Si(OMe)4 + NH3 → Si(NH2)(OMe)3 + MeOH", "what": "Exchange of OMe in tetramethoxysilane with NH3, in the gas", "ligands": {"OMe": "methoxo", "NH2": "amido"}, "about": "Each species is calculated as one uncharged molecule in vacuum, in its lowest form found, whatever its form in a real solid, liquid or vapour. Molecules are chosen to fill series, and some have never been made.", "series": ["Exchange of OMe in M(OMe)4 with NH3, in the gas", "Exchange of X in Si(OMe)3X with NH3, in the gas", "Exchange of X in SiX4 with NH3, in the gas", "Exchange of OMe in Si(OMe)3Z with NH3, in the gas", "Exchange of OMe in Si(OMe)4 with a co-reactant, in the gas"], "method": {"program": "The DFT code, in Gaussian basis sets, with all electrons and scalar relativity (X2C).", "structures": "Shapes, conformers and spins were searched with the learned potential OrbMol-v2. The lowest few of each spin were then relaxed in PBE0-D3(BJ), which also gave the harmonic vibrations. That used x2c-TZVPPall on C and H, and the energies' basis on other atoms.", "energies": "Single points on those structures, each with a search for lower electronic states, in x2c-TZVPPall (quadruple zeta from K on) with added diffuse functions, and with no counterpoise correction. Open shells are unrestricted, and so is a singlet where that lowers it. Each species has the spin that is lowest in ωB97M-V, which is the main method. ωB97M(2) is a double hybrid.", "CCSD(T)": "On restricted Hartree–Fock orbitals, in x2c-TZVPPall, plus MP2's change on going to x2c-QZVPPall with added diffuse functions. Hf to Hg instead have cc-pwCVTZ-PP and cc-pwCVQZ-PP, with core potentials. The valence is correlated, with any shells just under it, and the rest is frozen. It isn't extrapolated to a complete basis.", "thermal_terms": "An ideal gas at 1 bar, of rigid rotors with PBE0-D3(BJ)'s unscaled harmonic vibrations. The entropy of modes under about 100 cm⁻¹ is damped by Grimme's formula. Only one conformer counts, so entropies and free energies of floppy molecules are rough. All the methods share these terms, and the spin–orbit shift.", "charges_and_bond_orders": "Intrinsic charges and spin populations come from the DFT code's own form of intrinsic atomic orbitals, and bond orders are Wiberg–Mayer indices in similar orbitals.", "spin_orbit_coupling": "Only degenerate radicals' first-order lowering is counted, from their PBE0 orbitals, or for a free atom from the DFT code's built-in PBE atom."}, "check_against_measurements": "This reaction counts as unchecked, as the check had too few cases like it. On 30 measured exchange enthalpies (nearly all the mean, per ligand, of replacing all of a centre's halides, methyls or hydrides with HF or water), ωB97M-V is off by a mean of 5 kJ/mol (11%), and passes the marks that were set beforehand.", "check_of_the_search": "Of 139 random reactions that were searched again, with 2.5 times the effort and other random starts, 0 of 263 species and 2 of 32 saddles came out over 4 kJ/mol lower. The largest fall in a barrier was 41 kJ/mol (13%). The reaction enthalpies moved by a mean of 0.1 kJ/mol (0.04%). That leaves out 1 whose repeat hadn't ended.", "products_less_reactants": {"enthalpy_at_298_K_kJ_per_mol": {"ωB97M-V": 49.0, "PBE0-D3(BJ)": 45.3, "r²SCAN-D4": 50.4, "ωB97M(2)": 49.6, "CCSD(T)": 51.5}, "agreement": "The 5 values agree on its sign. They span 6 kJ/mol, or 13% of ωB97M-V's.", "its_parts_kJ_per_mol": {"ωB97M-V electronic energy": 50.5, "spin–orbit shift": 0.0, "PBE0-D3(BJ) zero-point energy": 0.4, "heating to 298 K": -1.9}, "PBE0-D3(BJ)_entropy_at_298_K_J_per_mol_K": 30, "ωB97M-V_Gibbs_energy_at_1_bar_kJ_per_mol": {"298 K": 40, "500 K": 32, "700 K": 24}, "D3(BJ)_dispersion's_part_of_PBE0's_value_kJ_per_mol": 1.7}, "barrier": {"path": "One step, in the reactant's spin, in which one molecule of the co-reactant binds to the centre, and passes a hydrogen to the leaving ligand's donor atom. No other mechanism was searched, and one may be faster. Any complex of the two reactants isn't calculated here. Where a Lewis acid meets a base such as NH3 or H2O, the barrier from their complex can be higher by 100 kJ/mol or more.", "search": "It's the lowest found in 40 tries with the learned potential OrbMol-v2, refined in PBE0-D3(BJ). Only the potential's own saddle, which lies close by, was followed downhill to both sides.", "check_against_measurements": "This kind of step is unchecked, as the check had no such case. A check on 9 measured activation energies (of β-hydride elimination from alkyls of B, Al and Ga, and of the decay of SiH4, Si2H6 and GeH4) missed its marks, as only 5 gave a saddle in PBE0. With ωB97M-V added for such saddles, 9 of the same cases give one, and ωB97M-V is off by a mean of 10 kJ/mol (6.3%), and most on Si2H6, whose saddle lies under its products. Its changes between like molecules are 83% off, and too few are clear for a verdict.", "from_the_separate_reactants_to_the_saddle_without_tunnelling": {"enthalpy_at_298_K_kJ_per_mol": {"ωB97M-V": 116.0, "PBE0-D3(BJ)": 105.9, "r²SCAN-D4": 105.5, "ωB97M(2)": 120.0, "CCSD(T)": 122.8}, "agreement": "The 5 values agree on its sign. They span 17 kJ/mol, or 15% of ωB97M-V's.", "its_parts_kJ_per_mol": {"ωB97M-V electronic energy": 122.7, "spin–orbit shift": 0.0, "PBE0-D3(BJ) zero-point energy": 0.4, "heating to 298 K": -7.1}, "PBE0-D3(BJ)_entropy_at_298_K_J_per_mol_K": -166, "ωB97M-V_Gibbs_energy_at_1_bar_kJ_per_mol": {"298 K": 166, "500 K": 197, "700 K": 227}, "D3(BJ)_dispersion's_part_of_PBE0's_value_kJ_per_mol": -13.5}, "saddle_in_PBE0-D3(BJ)": {"imaginary_wavenumber_cm⁻¹": 1087, "breaking": [{"bond": "N–H", "length_Å": 1.257, "order": 0.46}, {"bond": "Si–O", "length_Å": 1.976, "order": 0.37}], "forming": [{"bond": "O–H", "length_Å": 1.215, "order": 0.39}, {"bond": "Si–N", "length_Å": 1.853, "order": 0.58}], "moving_hydrogen's_intrinsic_charge_e": 0.36, "centre's_intrinsic_charge_e": 1.73, "atoms_Å": "Si 0.000 0.000 0.000; C 2.698 -0.405 0.020; O 1.558 0.249 -0.475; H 3.454 -0.420 -0.768; H 3.112 0.132 0.879; H 2.482 -1.432 0.323; C -0.896 2.372 1.040; O -0.702 0.984 1.109; H -1.263 2.706 2.012; H -1.623 2.639 0.271; H 0.039 2.901 0.826; C 0.323 2.053 -2.230; O -0.512 1.238 -1.453; H 1.116 1.480 -2.717; H -0.273 2.563 -2.991; H 0.800 2.810 -1.602; C 0.483 -1.284 2.355; O 0.135 -1.344 0.999; H 0.599 -2.305 2.728; H -0.289 -0.779 2.942; H 1.429 -0.755 2.524; N -1.026 -0.945 -1.221; H -0.952 0.164 -1.810; H -0.535 -1.746 -1.593; H -1.912 -1.264 -0.852"}}, "rates": {"method": "Transition-state theory for this one path, with no tunnelling or recrossing, for a free precursor molecule in 100 Pa of the co-reactant. It's capped where the step or its reverse would outrun the collisions of hard spheres 5 Å across. Where the two bind by over about 90 kJ/mol, most of the precursor can be held as their complex, and reacts more slowly than this. It's the forward rate alone, in the high-pressure limit, so a small molecule at a reactor's pressure can be far slower, and a surface far faster. The rates aren't checked against measurements, and an error of 10 kJ/mol changes one 8-fold at 300 °C. The methods share their entropies, whose error can be tenfold too, and isn't in the spread.", "200 °C": {"log10_of_the_rate_per_s": {"ωB97M-V": -11.3, "PBE0-D3(BJ)": -10.2, "r²SCAN-D4": -10.2, "ωB97M(2)": -11.8, "CCSD(T)": -12.1}, "spread_across_methods_in_powers_of_ten": 1.9, "in_ωB97M-V": {"set_by": "the saddle", "ΔH_kJ_per_mol": 116, "log10_of_the_prefactor_of_exp(−ΔH/RT)_per_s": 1.5}}, "300 °C": {"log10_of_the_rate_per_s": {"ωB97M-V": -8.9, "PBE0-D3(BJ)": -8.0, "r²SCAN-D4": -7.9, "ωB97M(2)": -9.3, "CCSD(T)": -9.5}, "spread_across_methods_in_powers_of_ten": 1.6, "in_ωB97M-V": {"set_by": "the saddle", "ΔH_kJ_per_mol": 117, "log10_of_the_prefactor_of_exp(−ΔH/RT)_per_s": 1.7}}, "400 °C": {"log10_of_the_rate_per_s": {"ωB97M-V": -7.2, "PBE0-D3(BJ)": -6.4, "r²SCAN-D4": -6.4, "ωB97M(2)": -7.5, "CCSD(T)": -7.7}, "spread_across_methods_in_powers_of_ten": 1.3, "in_ωB97M-V": {"set_by": "the saddle", "ΔH_kJ_per_mol": 118, "log10_of_the_prefactor_of_exp(−ΔH/RT)_per_s": 2.0}}}, "species": [{"species": "Si(OMe)4", "name": "tetramethoxysilane", "formula": "C4H12O4Si", "spin": "singlet", "starts_relaxed": {"by the learned potential": 32, "by DFT, until clearly higher": 1}, "in_PBE0-D3(BJ)": {"bonds_to_the_centre": [{"ligand": "OMe", "count": 4, "distances_Å": {"Si–O": 1.625}, "bond_order": 0.77, "relaxed_force_constant_N_per_m": 496, "ligand's_intrinsic_charge_e": -0.46}], "angles_degrees": {"O–Si–O": [107, 114]}, "centre's_charge_e": {"intrinsic": 1.83, "Bader": 3.27}, "dipole_moment_D": 0.0, "highest_filled_level_eV": -8.13, "orbital_gap_eV": 7.99, "zero_point_energy_kJ_per_mol": 451.4, "entropy_at_298_K_J_per_mol_K": 476, "strongest_harmonic_infrared_bands_[cm⁻¹,km/mol]": [[868, 283], [1152, 898], [1219, 412], [3028, 244], [3096, 116]], "atoms_Å": "Si 0.000 0.000 0.000; C 2.254 0.524 1.354; O 1.436 0.727 0.223; H 2.521 -0.530 1.464; H 3.165 1.108 1.223; H 1.755 0.857 2.269; C -1.751 1.790 0.959; O -1.168 0.507 1.010; H -2.524 1.841 1.726; H -2.206 1.977 -0.017; H -1.010 2.571 1.156; C 0.329 0.212 -2.653; O -0.486 0.353 -1.510; H 0.615 -0.832 -2.810; H -0.240 0.552 -3.518; H 1.237 0.815 -2.566; C -0.832 -2.526 0.340; O 0.218 -1.586 0.277; H -0.401 -3.501 0.571; H -1.360 -2.596 -0.615; H -1.551 -2.262 1.120"}}, {"species": "NH3", "name": "ammonia", "formula": "H3N", "smiles": "N", "spin": "singlet"}, {"species": "Si(NH2)(OMe)3", "name": "aminotrimethoxysilane", "formula": "C3H11NO3Si", "spin": "singlet", "starts_relaxed": {"by the learned potential": 32, "by DFT, until clearly higher": 3}, "in_PBE0-D3(BJ)": {"bonds_to_the_centre": [{"ligand": "NH2", "count": 1, "distances_Å": {"Si–N": 1.697}, "bond_order": 0.86, "relaxed_force_constant_N_per_m": 422, "ligand's_intrinsic_charge_e": -0.37}, {"ligand": "OMe", "count": 3, "distances_Å": {"Si–O": 1.632}, "bond_order": 0.75, "relaxed_force_constant_N_per_m": 477, "ligand's_intrinsic_charge_e": -0.47}], "angles_degrees": {"N–Si–O": [105, 108, 118], "O–Si–O": [105, 106, 115]}, "centre's_charge_e": {"intrinsic": 1.76, "Bader": 3.25}, "dipole_moment_D": 1.12, "highest_filled_level_eV": -7.48, "orbital_gap_eV": 7.23, "zero_point_energy_kJ_per_mol": 407.3, "entropy_at_298_K_J_per_mol_K": 459, "strongest_harmonic_infrared_bands_[cm⁻¹,km/mol]": [[830, 133], [902, 166], [920, 167], [1151, 581], [1219, 316]], "atoms_Å": "Si 0.000 0.000 0.000; N 1.422 -0.236 -0.896; H 2.157 0.449 -0.914; H 1.440 -0.835 -1.703; C -0.957 2.389 -0.762; O -1.129 1.000 -0.622; H -0.132 2.622 -1.444; H -0.760 2.865 0.203; H -1.874 2.808 -1.179; C -2.035 -1.678 0.487; O -0.698 -1.465 0.092; H -2.254 -2.740 0.380; H -2.728 -1.106 -0.134; H -2.189 -1.394 1.533; C 1.315 0.087 2.342; O 0.406 0.667 1.435; H 1.558 0.827 3.105; H 2.238 -0.225 1.846; H 0.876 -0.788 2.832"}}, {"species": "MeOH", "name": "methanol", "formula": "CH4O", "smiles": "CO", "spin": "singlet"}], "run_times": ["search over shapes, conformers and spins, with the learned potential OrbMol-v2, 4 runs (4 to 21 atoms): 11 to 170 s each on 4 vCPUs (AMD EPYC).", "PBE0-D3(BJ) relaxations and vibrations, in the DFT code, 2 runs (19 to 21 atoms): 74 to 80 s each on 8 vCPUs (AMD EPYC).", "single points in four functionals, with PBE0's charges and bond orders, in the DFT code, 3 runs (19 to 25 atoms): 62 to 182 s each on 8 vCPUs (AMD EPYC).", "PBE0-D3(BJ) relaxations and vibrations, in the DFT code, 2 runs (4 to 6 atoms): 7 to 16 s each on 4 vCPUs (AMD EPYC).", "single points in four functionals, with PBE0's charges and bond orders, in the DFT code, 2 runs (4 to 6 atoms): 15 to 20 s each on 4 vCPUs (AMD EPYC).", "CCSD(T) in a triple-zeta basis, and MP2 in a quadruple-zeta one, in the DFT code (21 atoms): 307 s on 32 vCPUs (AMD EPYC).", "CCSD(T) in a triple-zeta basis, and MP2 in a quadruple-zeta one, in the DFT code, 2 runs (4 to 6 atoms): 3 to 5 s each on 4 vCPUs (AMD EPYC).", "CCSD(T) in a triple-zeta basis, and MP2 in a quadruple-zeta one, in the DFT code (19 atoms): 257 s on 16 vCPUs (AMD EPYC).", "search for the saddle point, with the learned potential OrbMol-v2 (25 atoms): 893 s on 4 vCPUs (AMD EPYC).", "PBE0-D3(BJ) saddle search and vibrations, in the DFT code (25 atoms): 170 s on 8 vCPUs (AMD EPYC).", "CCSD(T) in a triple-zeta basis, and MP2 in a quadruple-zeta one, in the DFT code (25 atoms): 24 s on one H200."]}